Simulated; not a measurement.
{"formula": "Pd8Ag", "space_group": "I4/mmm", "property": "relaxed structure and formation energy", "method": {"name": "r²SCAN", "program": "dft", "known_error": "On alloys and other crystals with few anions or none in our tests, it missed measured formation enthalpies by 0.05 eV per atom and volumes by 1.5% on average. Its competing phases and elements may have used any of our builds. Put on one zero, their energies agreed within 0.13 meV per atom in nine of ten, but about one magnetic run in fifty ended in another state."}, "notes": ["A learned potential took the relaxation's first steps, and DFT finished it. No distortion of lower symmetry was looked for, except any that an order of spins or orbitals brings, so the crystal may be unstable against one.", "The hull is built from a list of measured and predicted phases of these elements, in the same method. Most of those were relaxed by a learned potential and then loosely by DFT, which in a few left the potential's cell as it was.", "In our tests the cohesive energies of 22 transition metals missed by 0.4 eV per atom on average, and a compound carries its elements' errors in proportion.", "The states at the Fermi level are averaged over about 0.1 eV.", "A label such as Pd1 counts that element's sites, in the structure's order.", "The formation energy is relative to fcc Pd (ferromagnetic in r²SCAN, unlike the real metal; the moments lower that metal by about 10 meV per Pd atom) and fcc Ag.", "Our list of phases has no other structure of this formula, so none was compared."], "caution": "Some of these results are doubtful; see the notes after them.", "structure": {"cell": {"a": 8.336, "c": 3.933}, "sites": [["Pd", "8h", 0.3324, 0.3324, 0], ["Pd", "8i", 0.334, 0, 0], ["Ag", "2a", 0, 0, 0]], "relaxed_in": "r²SCAN", "before_relaxation": {"source": "a calculated one from the Alexandria database", "space_group": "I4/mmm", "cell": {"a": 8.418, "c": 3.971}, "sites": [["Pd", "8h", 0.3324, 0.3324, 0], ["Pd", "8i", 0.3342, 0, 0], ["Ag", "2a", 0, 0, 0]]}}, "values": {"formation_energy_eV_per_atom": -0.004, "energy_above_hull_meV_per_atom": 13, "cohesive_energy_eV_per_atom": 3.97, "band_gap_eV": 0.0, "states_at_fermi_level_per_eV_per_atom": 1.37, "unenhanced_sommerfeld_coefficient_mJ_per_K2_per_mol_of_atoms": 3.23, "density_g_per_cm3": 11.66, "volume_Å3_per_atom": 15.18, "magnetic_order": "ferromagnetic", "kind_of_order_is_decided_in_this_method": false, "net_moment_μB_per_formula_unit": 1.85, "dimensions_of_bonding": 3, "is_polar": false, "nearest_neighbours_Å": {"Pd–Pd": 2.77, "Pd–Ag": 2.78}, "neighbours": {"Pd1": "10 Pd (4 at 2.77, 4 at 2.78 and 2 at 2.79 Å) and 2 Ag at 2.79 Å [cuboctahedron]", "Pd2": "11 Pd (7 at 2.77 and 4 at 2.78 Å) and 1 Ag at 2.78 Å [cuboctahedron]", "Ag": "12 Pd (4 at 2.78 and 8 at 2.79 Å) [cuboctahedron]"}, "shortest_distances_of_other_pairs_Å": {"Ag–Ag": 3.93}, "lowest_mixture_of_other_formulas": [{"formula": "Pd", "share_of_atoms": 0.778}, {"formula": "PdAg", "space_group": "R-3m", "share_of_atoms": 0.222, "formation_energy_eV_per_atom": -0.076, "structure_is_from": "the Materials Project"}], "energy_above_that_mixture_meV_per_atom": 13}, "notes_on_the_results": {"notes": ["The relaxed crystal is itself among the listed phases, one from Alexandria.", "The magnetic order is undecided, since the lowest states are too close to rank with confidence. DFT often gives a metal weak moments that the real one lacks, so this one's may not be real."]}, "run_times": {"relaxation_and_ground_state": ["The learned potential PET-MAD, first guess at the structure, which DFT may not use (9 atoms): 14 s on 4 vCPUs (AMD EPYC).", "r²SCAN single point, 18 runs (9 atoms): from 8 s (81 k-points, spin-polarised) to 40 s (320 k-points, spin-polarised, light settings) on 4 vCPUs (AMD EPYC), summing to 8.8 min.", "r²SCAN single point, 6 runs (9 atoms, 320 k-points, spin-polarised, light settings): 10 to 20 s each on 16 vCPUs (AMD EPYC), summing to 1.7 min.", "r²SCAN relaxation, 2 runs (9 atoms, 320 k-points, spin-polarised, 4 steps): 13 to 14 s each on 16 vCPUs (AMD EPYC).", "r²SCAN single point, 8 runs (spin-polarised, light settings): from 32 s to 88 s (both of those: 9 atoms, 320 k-points) on 16 vCPUs (AMD EPYC), summing to 7.5 min.", "r²SCAN single point, 2 runs (9 atoms, 320 k-points, spin-polarised, light settings): 3.0 to 3.4 min each on 4 vCPUs (AMD EPYC).", "r²SCAN single point with band energies (9 atoms, 648 k-points, bands at 159 k-points, spin-polarised): 17 s on 16 vCPUs (AMD EPYC).", "Together these used 3.7 vCPU-hours."]}}